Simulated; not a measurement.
{"series": "Guests put into the same voids of amorphous Ru₅₀Ti₅₀, in which only the guest changes", "guest": "Ir", "host": "amorphous Ru₅₀Ti₅₀", "what": "One extra Ir atom, put in turn into each cell's roomiest void and the roomiest that lies 4.5 Å or more from that, and the lowest way that was found out of the place in which it comes to rest. That can be the site of a host atom, which it has pushed away. These are single hops, often uphill or with neighbours moving too, and not a path across the film.", "method": "Plane-wave PAW DFT in our DFT code, in neutral cells at the host's own lattice, with a Gaussian smearing of 0.1 eV and no vibrational terms. r²SCAN relaxed the atoms to about 0.025 eV/Å, and ran climbing-image elastic bands to 0.06, at the one k-point (¼, ¼, ¼) and without the program's default test that a top has only one unstable direction. Its energies are single points with a search for lower electronic states, on a shifted 2×2×2 mesh, with a smooth cutoff centred on 570 eV, and are extrapolated to no smearing. PBEsol and RPBE have the same structures, scaled to the host's volume in that functional, with no relaxation or search of their own, so a very low barrier can come out negative. They start from r²SCAN's state, or for a foreign guest from V to Ni afresh, with a moment on it.", "search": "The learned potential PET-MAD-S 1.6 let the guest fall, up to six times, to any lower state that it found within 2 Å or behind a barrier under 0.3 eV. It then pulled it in up to 16 directions until it rested in a well 2 Å or more away, and relaxed up to six of those paths. r²SCAN ran up to four of the lowest. From r²SCAN's start, another learned potential then made bands to up to 32 points around the guest, and r²SCAN ran up to three of the lowest. Where r²SCAN met a lower start, both searches proposed again from there, for up to six rounds in all. r²SCAN's lowest band from the last start that moves the guest 1.8 Å or more is given, with any that ends in a well preferred.", "definitions": "The solution energy is the cell's with the guest, less the host's and that of an atom of the guest's element. Where the host relaxed to a lower state once the guest was taken out, that state is the reference (host_settled_by_eV). The barrier is the path's top over its start, and the top over the element is the sum of those two. Any settling of the glass along the path counts in its top and end. An element's reference is its crystal, relaxed in each functional: face-centred cubic Ir. A rate is (kT/h) exp(−barrier/kT), with that prefactor assumed, for a guest that is already at the start. It ignores the hop back, and so is no rate of diffusion. Neighbours lie within 0.45 Å of the sum of the two covalent radii. Charges and volumes are Bader's, and are null where the program warned of unstable basins at or beside the guest, and for Be, whose charges proved erratic. Moments are Hirshfeld's, and in a host that is otherwise no magnet a small one on the cell alone may be an artefact. atoms_near lists those within 3.6 Å of the guest, by their x, y and z from it in Å. band is at the one k-point, and gives each image's distance of the guest from its start in Å, and its energy in eV. Of the other bands, an unfinished one was usually stopped as too high, so its top is no saddle, and one to no well ends under 0.05 eV below its top. band's_warnings are the program's own codes. estimated_change_at_a_relaxed_volume_eV comes from the pressures and the bulk modulus, and isn't included in any value.", "lab_check": "This missed its check. In 16 scored cases in glasses of metals alone, the main method's mean barrier was on average 48% from the measured activation energy of diffusion (Hahn et al., 1987; Dörner and Mehrer, 1991; Sharma et al., 1994; Faupel et al., 2003; Rigoni et al., 2024), and too low in all, where our mark was 20%. So these single hops' barriers and rates shouldn't be taken for those of long-range diffusion. Changes between guests in one glass were off by a mean of 0.18 eV, or 65% of their measured size, and 8 of the 8 over 0.3 eV had the right sign. Ag's mean barrier in CuZr was 32% over a doubtful measurement that we had set aside beforehand. No solution energy was checked.", "known_errors": "Sites differ, so in nitrides and carbides a case's mean solution energy has a standard error of about 0.24 eV (34% of its typical size), and its mean barrier one of 0.23 eV (18%). In other hosts those are 0.16 eV (26%) and 0.18 eV (16%). A missed path leaves a barrier too high, and a missed site leaves a solution energy too high and usually its barrier too low. A settling of the glass that no run exposed counts as binding, and leaves a solution energy too low. The later rounds of the search lowered the first round's top by over 0.1 eV in 161 of 791 voids. In 5% of hops the motion across the top is chiefly the host's, so the barrier of the guest's own step may differ. In 15 cases, a search twice as hard from another seed moved 90 solution energies by a mean of 0.24 eV (31% of their mean size): 22 down and 14 up by over 0.1 eV, and at worst by 2.0. It moved 88 barriers by a mean of 0.29 eV (22% of their mean size): 22 down and 24 up by over 0.1 eV, and at worst by 2.5. It moved those 15 cases' mean barriers by a mean of 0.16 eV (12% of their mean size). Going from the one k-point to the mesh moved 1309 barriers of voids and vacancies by a mean of 0.05 eV (5% of their mean size), and a 3×3×3 mesh then moved 16 voids' barriers by a mean of 0.02 eV (1% of their mean size). VASP's r²SCAN, on the same structures, differed from 23 barriers by a mean of 0.005 eV (0.5% of their mean size). The test of a top's order left 13 voids' barriers unchanged, 12 of them in metallic glasses. Three more, in trial cells of nitrides, gave no comparison, as the repeat found a lower start. No larger cell was tried.", "the_host": {"cells": "3 periodic cells with no surface, chosen from four or five for a low energy and no strong Bragg peak, though so small a cell can be partly ordered or demixed. Learned potentials quenched them from the melt (NEP89, under 1 GPa, at about 100 K/ps; PET-MAD-S 1.6 at about 100 and 2000 K/ps). The learned PET-MAD-S 1.6 annealed each briefly and kept whichever of 510 or more local disturbances, swaps of unlike atoms among them, lowered it, and r²SCAN relaxed it to about zero stress. Such a glass can still settle further, and a deposited film can be more porous, less pure or crystalline.", "atoms_in_a_cell": {"Ru": 50, "Ti": 50}, "in_r²SCAN_without_spin": {"density_g_cm3": 8.17, "one_cell's_rough_bulk_modulus_GPa": 200, "states_at_the_Fermi_level_per_eV_and_atom": 0.7, "mean_Bader_charges_e": {"Ru": -1.29, "Ti": 1.29}}}, "over_the_voids": {"solution_energy_eV": {"count": 6, "mean": {"PBEsol": -0.91}, "r²SCAN's_range": [-1.8], "r²SCAN's_standard_error": 0.24, "methods'_agreement_beyond_0.05_eV": {"on_each_member's_sign": {"agree": 6, "disagree": 0}, "on_each_pair's_order": {"agree": 13, "disagree": 1, "too_close_to_tell": 1}}}, "barrier_eV": {"count": 6, "mean": {"r²SCAN": 1.28, "PBEsol": 1.36, "RPBE": 1.21}, "r²SCAN's_range": [1.78], "r²SCAN's_standard_error": 0.14, "methods'_agreement_beyond_0.05_eV": {"on_each_member's_sign": {"agree": 6, "disagree": 0}, "on_each_pair's_order": {"agree": 15, "disagree": 0}}}, "top_over_the_element_eV": {"count": 6, "mean": {"r²SCAN": 0.31, "PBEsol": 0.45, "RPBE": 0.31}, "r²SCAN's_range": [-0.46, 0.88], "r²SCAN's_standard_error": 0.22, "methods'_agreement_beyond_0.05_eV": {"on_each_member's_sign": {"agree": 5, "disagree": 0, "too_close_to_tell": 1}, "on_each_pair's_order": {"agree": 13, "disagree": 1, "too_close_to_tell": 1}}}}, "voids": [{"cell": 1, "solution_energy_eV": {"RPBE": -0.44}, "barrier_eV": {"PBEsol": 1.41, "RPBE": 1.25}, "top_over_the_element_eV": {"PBEsol": 1.01}, "end_over_start_eV": {"PBEsol": 1.0}, "log10_of_the_hop's_rate_per_s": {"100 °C": {"r²SCAN": -3.3, "PBEsol": -6.1, "RPBE": -4.0, "spread": 2.8}, "400 °C": {"r²SCAN": 4.2, "PBEsol": 2.6, "RPBE": 3.8, "spread": 1.6}}, "in_r²SCAN": {"start's_distance_from_the_void_Å": 0.4, "at_the_start": {"neighbours": {"Ru": {"count": 6, "shortest_Å": 2.55, "mean_Å": 2.75}, "Ti": {"count": 6, "shortest_Å": 2.35, "mean_Å": 2.74}}, "charge_e": -1.29, "volume_Å³": 19.2, "moment_μB": 0.0}, "host_atoms_displaced_over_1_Å_at_the_start": {}, "rise_in_the_cell's_pressure_on_insertion_GPa": 1.95, "estimated_change_at_a_relaxed_volume_eV": {"solution_energy": -0.09, "barrier": -0.02}, "at_the_top": {"neighbours": {"Ru": {"count": 3, "shortest_Å": 2.55, "mean_Å": 2.73}, "Ti": {"count": 6, "shortest_Å": 2.31, "mean_Å": 2.7}}, "charge_e": -1.48, "volume_Å³": 21.6, "moment_μB": 0.0, "atoms_near": "Ti -0.42 -1.84 1.33; Ti 0.41 2.22 -0.83; Ti 1.67 0.71 1.74; Ti -2.25 1.17 -0.01; Ru -0.36 -0.43 -2.49; Ru 1.46 -2.26 -0.68; Ru -0.38 2.24 1.75; Ti 2.05 -0.17 -2.13; Ru -1.01 -3.04 -1.25; Ti -1.34 0.18 3.17; Ru -3.01 -1.43 -1.02; Ru 3.49 -0.50 0.01"}, "moving_most_across_the_top": "the guest", "at_the_end": {"neighbours": {"Ru": {"count": 6, "shortest_Å": 2.56, "mean_Å": 2.9}, "Ti": {"count": 6, "shortest_Å": 2.35, "mean_Å": 2.75}}, "charge_e": -1.46, "volume_Å³": 21.4, "moment_μB": 0.0}, "jump_Å": 2.1, "neighbours_left_behind": 5, "other_atoms_that_moved_over_1_Å": [], "band": [[0.0, 0.0], [0.1, 0.08], [0.3, 0.3], [0.6, 0.5], [0.9, 0.68], [1.1, 0.93], [1.5, 1.16], [1.9, 0.96], [2.1, 0.86], [2.1, 0.85]], "other_bands'_tops_eV": ["1.31", "1.31", "1.27 (unfinished)", "1.37 (unfinished)", "1.39 (unfinished)"], "moved_with_spin": false, "rise_in_the_cell's_pressure_from_start_to_top_GPa": 0.22}}, {"cell": 1, "took_the_site_of_a_host_atom": "Ti", "solution_energy_eV": {"PBEsol": -0.78, "RPBE": -0.78}, "barrier_eV": {"r²SCAN": 1.78, "PBEsol": 1.84, "RPBE": 1.53}, "top_over_the_element_eV": {"r²SCAN": 0.88, "PBEsol": 1.05, "RPBE": 0.75}, "end_over_start_eV": {"r²SCAN": 1.56, "PBEsol": 1.54, "RPBE": 1.26}, "log10_of_the_hop's_rate_per_s": {"100 °C": {"r²SCAN": -11.2, "PBEsol": -11.9, "RPBE": -7.8, "spread": 4.1}, "400 °C": {"r²SCAN": -0.2, "PBEsol": -0.6, "RPBE": 1.7, "spread": 2.3}}, "in_r²SCAN": {"start's_distance_from_the_void_Å": 4.0, "at_the_start": {"neighbours": {"Ru": {"count": 5, "shortest_Å": 2.74, "mean_Å": 2.91}, "Ti": {"count": 9, "shortest_Å": 2.53, "mean_Å": 2.9}}, "charge_e": -1.59, "volume_Å³": 22.6, "moment_μB": 0.0, "atoms_near": "Ti -0.41 2.50 -0.01; Ti -2.27 0.04 -1.26; Ti -0.79 -1.04 2.39; Ru 2.42 -0.90 -0.93; Ti 2.17 -0.47 1.67; Ru -2.09 -1.79 0.44; Ru 0.73 -2.56 1.17; Ti 1.65 1.38 -2.02; Ru 2.06 2.11 0.42; Ti 0.64 -2.61 -1.37; Ti 0.47 1.61 2.61; Ru -0.77 1.73 -2.49; Ti -0.10 -0.73 -3.12; Ti -2.67 0.83 1.63"}, "host_atoms_displaced_over_1_Å_at_the_start": {"Ru": 1, "Ti": 1}, "rise_in_the_cell's_pressure_on_insertion_GPa": 1.67, "estimated_change_at_a_relaxed_volume_eV": {"solution_energy": -0.06, "barrier": -0.12}, "at_the_top": {"neighbours": {"Ru": {"count": 3, "shortest_Å": 2.64, "mean_Å": 2.71}, "Ti": {"count": 6, "shortest_Å": 2.37, "mean_Å": 2.65}}, "charge_e": -1.53, "volume_Å³": 22.9, "moment_μB": 0.0, "atoms_near": "Ti 0.85 -1.73 1.38; Ti -0.39 -0.60 -2.36; Ti -1.55 0.09 2.03; Ti 1.38 1.86 -1.26; Ru -1.49 1.87 -1.12; Ru 0.01 2.46 0.96; Ti 2.15 1.12 1.40; Ru -0.23 -2.74 -0.66; Ti -2.59 -1.60 -0.21; Ru -1.63 -2.39 1.93; Ru 0.34 0.56 3.45"}, "moving_most_across_the_top": "the guest", "at_the_end": {"neighbours": {"Ru": {"count": 4, "shortest_Å": 2.55, "mean_Å": 2.67}, "Ti": {"count": 7, "shortest_Å": 2.5, "mean_Å": 2.79}}, "charge_e": -1.71, "volume_Å³": 22.6, "moment_μB": 0.0}, "jump_Å": 3.37, "neighbours_left_behind": 10, "other_atoms_that_moved_over_1_Å": ["Ti 1.8", "Ru 1.2", "Ti 1.2", "Ru 1.1", "Ti 1.1", "Ti 1.0", "Ti 1.0"], "band": [[0.0, 0.0], [0.0, 0.07], [0.2, 0.19], [0.3, 0.02], [0.3, 0.22], [0.1, 0.19], [1.3, 1.71], [2.2, 1.76], [2.7, 1.57], [2.9, 1.65], [3.4, 1.47]], "band's_warnings": ["neb_end_point"], "other_bands'_tops_eV": ["2.13", "2.21", "2.16 (unfinished)"], "moved_with_spin": false, "rise_in_the_cell's_pressure_from_start_to_top_GPa": 1.12}}, {"cell": 2, "solution_energy_eV": {"r²SCAN": -1.56, "PBEsol": -1.69, "RPBE": -1.56}, "barrier_eV": {"r²SCAN": 1.11, "PBEsol": 1.18, "RPBE": 1.13}, "top_over_the_element_eV": {"r²SCAN": -0.46, "PBEsol": -0.51, "RPBE": -0.43}, "end_over_start_eV": {"r²SCAN": 0.98, "PBEsol": 0.99, "RPBE": 0.94}, "log10_of_the_hop's_rate_per_s": {"100 °C": {"r²SCAN": -2.0, "PBEsol": -3.0, "RPBE": -2.4, "spread": 1.0}, "400 °C": {"r²SCAN": 4.9, "PBEsol": 4.3, "RPBE": 4.7, "spread": 0.6}}, "in_r²SCAN": {"start's_distance_from_the_void_Å": 1.0, "at_the_start": {"neighbours": {"Ru": {"count": 6, "shortest_Å": 2.59, "mean_Å": 2.73}, "Ti": {"count": 5, "shortest_Å": 2.44, "mean_Å": 2.77}}, "charge_e": -1.39, "volume_Å³": 21.3, "moment_μB": 0.0}, "host_atoms_displaced_over_1_Å_at_the_start": {"Ru": 1}, "rise_in_the_cell's_pressure_on_insertion_GPa": 1.35, "estimated_change_at_a_relaxed_volume_eV": {"solution_energy": -0.05, "barrier": 0.0}, "at_the_top": {"neighbours": {"Ru": {"count": 8, "shortest_Å": 2.59, "mean_Å": 2.83}, "Ti": {"count": 4, "shortest_Å": 2.43, "mean_Å": 2.7}}, "charge_e": -1.12, "volume_Å³": 19.3, "moment_μB": 0.0}, "moving_most_across_the_top": "the guest", "at_the_end": {"neighbours": {"Ru": {"count": 7, "shortest_Å": 2.55, "mean_Å": 2.77}, "Ti": {"count": 4, "shortest_Å": 2.45, "mean_Å": 2.65}}, "charge_e": -1.08, "volume_Å³": 19.2, "moment_μB": 0.0}, "jump_Å": 2.58, "neighbours_left_behind": 6, "other_atoms_that_moved_over_1_Å": ["Ti 1.5", "Ru 1.4", "Ru 1.3", "Ru 1.1"], "band": [[0.0, 0.0], [0.0, 0.08], [0.1, 0.41], [0.5, 0.64], [0.8, 0.74], [1.4, 1.02], [1.4, 1.05], [1.6, 0.95], [1.7, 0.99], [2.1, 1.16], [2.6]], "other_bands'_tops_eV": ["2.08", "2.11", "1.99 (unfinished)", "2.08 (unfinished)", "2.26 (unfinished)"], "moved_with_spin": false, "rise_in_the_cell's_pressure_from_start_to_top_GPa": 0.01}}, {"cell": 2, "end_over_start_eV": {"r²SCAN": 0.25, "PBEsol": 0.0, "RPBE": 0.16}, "log10_of_the_hop's_rate_per_s": {"100 °C": {"r²SCAN": -9.3, "PBEsol": -8.4, "RPBE": -6.9, "spread": 2.4}, "400 °C": {"r²SCAN": 0.9, "PBEsol": 1.4, "RPBE": 2.1, "spread": 1.2}}, "in_r²SCAN": {"start's_distance_from_the_void_Å": 1.0, "at_the_start": {"neighbours": {"Ru": {"count": 5, "shortest_Å": 2.77, "mean_Å": 2.91}, "Ti": {"count": 7, "shortest_Å": 2.52, "mean_Å": 2.68}}, "charge_e": -1.59, "volume_Å³": 21.2, "moment_μB": 0.0, "atoms_near": "Ti 0.50 -1.87 -1.62; Ti 1.93 1.67 0.44; Ti 0.50 0.09 2.57; Ti -2.21 -0.37 -1.43; Ti -0.18 2.03 -1.75; Ti -1.74 -1.33 1.55; Ru -0.50 2.69 0.44; Ru -2.54 0.85 0.82; Ru 0.65 -2.61 0.91; Ru 2.42 0.14 -1.59; Ti 2.65 -1.29 0.68; Ru -1.73 -2.67 -0.64; Ru 0.12 0.08 -3.38"}, "host_atoms_displaced_over_1_Å_at_the_start": {"Ru": 1, "Ti": 1}, "rise_in_the_cell's_pressure_on_insertion_GPa": 1.86, "estimated_change_at_a_relaxed_volume_eV": {"solution_energy": -0.08, "barrier": -0.05}, "at_the_top": {"neighbours": {"Ru": {"count": 4, "shortest_Å": 2.54, "mean_Å": 2.89}, "Ti": {"count": 6, "shortest_Å": 2.45, "mean_Å": 2.68}}, "charge_e": -1.61, "volume_Å³": 23.2, "moment_μB": 0.0}, "moving_most_across_the_top": "the guest", "at_the_end": {"neighbours": {"Ru": {"count": 6, "shortest_Å": 2.76, "mean_Å": 2.86}, "Ti": {"count": 6, "shortest_Å": 2.47, "mean_Å": 2.7}}, "charge_e": -1.6, "volume_Å³": 21.8, "moment_μB": 0.0}, "jump_Å": 2.85, "neighbours_left_behind": 8, "other_atoms_that_moved_over_1_Å": ["Ru 2.9", "Ti 2.6", "Ti 2.2", "Ru 1.8", "Ti 1.8", "Ti 1.8", "Ti 1.6", "Ru 1.0"], "band": [[0.0, 0.0], [0.2, 0.22], [0.7, 0.96], [1.7, 1.65], [2.3, 1.48], [2.5, 1.23], [2.5, 0.82], [2.7, 0.63], [2.8, 0.46], [2.9, 0.62], [2.9, 0.38]], "other_bands'_tops_eV": ["1.65", "2.44 (unfinished)", "4.72 (unfinished)", "5.13 (unfinished)"], "moved_with_spin": false, "rise_in_the_cell's_pressure_from_start_to_top_GPa": 0.5}}, {"cell": 3, "barrier_eV": {"PBEsol": 1.07, "RPBE": 0.88}, "end_over_start_eV": {"PBEsol": -0.14, "RPBE": -0.16}, "log10_of_the_hop's_rate_per_s": {"100 °C": {"r²SCAN": 0.8, "PBEsol": -1.5, "RPBE": 0.9, "spread": 2.4}, "400 °C": {"r²SCAN": 6.4, "PBEsol": 5.2, "RPBE": 6.5, "spread": 1.3}}, "host_settled_by_eV": {"r²SCAN": 0.29}, "in_r²SCAN": {"start's_distance_from_the_void_Å": 0.8, "at_the_start": {"neighbours": {"Ru": {"count": 5, "shortest_Å": 2.64, "mean_Å": 2.85}, "Ti": {"count": 7, "shortest_Å": 2.38, "mean_Å": 2.73}}, "charge_e": -1.6, "volume_Å³": 21.0, "moment_μB": 0.0, "atoms_near": "Ti 0.88 0.29 -2.19; Ti -0.83 2.22 0.75; Ti -2.13 -0.38 1.32; Ru -0.55 -2.54 0.48; Ti 0.67 -1.16 2.29; Ti 2.22 1.40 0.47; Ru 2.40 -1.21 -0.09; Ru -2.14 1.07 -1.52; Ru 0.85 2.54 -1.37; Ru 0.55 1.26 2.76; Ti -1.82 -1.51 -2.13; Ti 0.90 -2.59 -1.62"}, "host_atoms_displaced_over_1_Å_at_the_start": {"Ti": 1}, "rise_in_the_cell's_pressure_on_insertion_GPa": 1.63, "estimated_change_at_a_relaxed_volume_eV": {"solution_energy": -0.05, "barrier": -0.04}, "at_the_top": {"neighbours": {"Ru": {"count": 3, "shortest_Å": 2.52, "mean_Å": 2.72}, "Ti": {"count": 6, "shortest_Å": 2.38, "mean_Å": 2.69}}, "charge_e": -1.61, "volume_Å³": 22.8, "moment_μB": 0.0, "atoms_near": "Ti -0.80 -0.25 2.23; Ru -0.98 1.61 -1.67; Ti 2.27 0.04 -1.15; Ru 1.02 -2.14 1.08; Ti -2.60 -0.09 0.10; Ti -0.81 -1.55 -1.96; Ti 0.77 2.28 1.34; Ru -1.77 2.05 1.36; Ti -1.48 -2.81 0.66; Ru 2.18 2.42 -0.86; Ru 0.68 0.29 -3.35"}, "moving_most_across_the_top": "Ti, 2.5 Å from the guest", "at_the_end": {"neighbours": {"Ru": {"count": 5, "shortest_Å": 2.77, "mean_Å": 2.81}, "Ti": {"count": 7, "shortest_Å": 2.56, "mean_Å": 2.78}}, "charge_e": -1.61, "volume_Å³": 22.5, "moment_μB": 0.0}, "jump_Å": 2.46, "neighbours_left_behind": 6, "other_atoms_that_moved_over_1_Å": ["Ru 2.6", "Ti 2.2", "Ru 1.6", "Ti 1.0"], "band": [[0.0, 0.0], [0.7, 0.4], [1.3, 0.15], [1.5, 0.41], [1.5, 0.72], [1.6], [1.5, 0.78], [1.7, 0.25], [2.0, 0.19], [2.4, -0.07], [2.5, -0.21]], "other_bands'_tops_eV": ["1.10", "1.33", "1.25 (unfinished)", "1.75 (unfinished)"], "proposed_paths_that_gave_no_band": 1, "moved_with_spin": false, "rise_in_the_cell's_pressure_from_start_to_top_GPa": 0.54}}, {"cell": 3, "solution_energy_eV": {"PBEsol": -0.55, "RPBE": -0.53}, "barrier_eV": {"r²SCAN": 1.05, "PBEsol": 1.13, "RPBE": 1.0}, "top_over_the_element_eV": {"r²SCAN": 0.47, "RPBE": 0.48}, "end_over_start_eV": {"r²SCAN": 0.82, "PBEsol": 0.87, "RPBE": 0.74}, "log10_of_the_hop's_rate_per_s": {"100 °C": {"r²SCAN": -1.3, "PBEsol": -2.3, "RPBE": -0.7, "spread": 1.6}, "400 °C": {"r²SCAN": 5.3, "PBEsol": 4.7, "RPBE": 5.6, "spread": 0.9}}, "host_settled_by_eV": {"r²SCAN": 0.29}, "in_r²SCAN": {"start's_distance_from_the_void_Å": 1.1, "at_the_start": {"neighbours": {"Ru": {"count": 6, "shortest_Å": 2.65, "mean_Å": 2.84}, "Ti": {"count": 6, "shortest_Å": 2.44, "mean_Å": 2.65}}, "charge_e": -1.45, "volume_Å³": 20.3, "moment_μB": 0.0, "atoms_near": "Ti 2.18 0.06 -1.11; Ti -2.05 -1.41 -0.20; Ti 0.53 -1.91 1.73; Ti 0.08 1.44 2.22; Ru -2.35 1.09 0.55; Ru -0.01 2.71 -0.06; Ti -1.67 1.27 -1.73; Ru 1.39 -2.31 -0.74; Ru 2.60 -0.30 1.33; Ti -0.04 -1.21 -2.70; Ru 0.57 1.49 -2.49; Ru -1.51 -0.93 2.43"}, "host_atoms_displaced_over_1_Å_at_the_start": {"Ti": 1}, "rise_in_the_cell's_pressure_on_insertion_GPa": 1.47, "estimated_change_at_a_relaxed_volume_eV": {"solution_energy": -0.04, "barrier": -0.03}, "at_the_top": {"neighbours": {"Ru": {"count": 5, "shortest_Å": 2.65, "mean_Å": 2.79}, "Ti": {"count": 6, "shortest_Å": 2.4, "mean_Å": 2.76}}, "charge_e": -1.41, "volume_Å³": 21.4, "moment_μB": 0.0}, "moving_most_across_the_top": "the guest", "at_the_end": {"neighbours": {"Ru": {"count": 5, "shortest_Å": 2.53, "mean_Å": 2.79}, "Ti": {"count": 6, "shortest_Å": 2.46, "mean_Å": 2.71}}, "charge_e": -1.47, "volume_Å³": 20.6, "moment_μB": 0.0}, "jump_Å": 2.48, "neighbours_left_behind": 6, "other_atoms_that_moved_over_1_Å": ["Ti 1.6", "Ti 1.2"], "band": [[0.0, 0.0], [0.4, 0.16], [0.9, 0.32], [1.7, 0.88], [2.0, 0.97], [2.3, 0.87], [2.5, 0.73]], "other_bands'_tops_eV": ["0.97", "0.97", "1.03", "1.25 (unfinished)", "1.45 (unfinished)"], "moved_with_spin": false, "rise_in_the_cell's_pressure_from_start_to_top_GPa": 0.41}}], "run_times": ["a search for paths on the learned potential PET-MAD-S 1.6 (101 atoms): 4,291 s on 16 vCPUs (AMD EPYC).", "r²SCAN relaxations and elastic bands in our DFT code, for a guest in a void, 12 runs (101 atoms): 48 to 173 s each on one H200.", "searches for saddles and their ends with a learned potential, and not DFT, 6 runs (101 atoms): 90 to 204 s each on one shared H100.", "searches for lower electronic states, and single points in r²SCAN, PBEsol and RPBE, in our DFT code, 8 runs (100 to 101 atoms): 41 to 128 s each on one H200.", "r²SCAN relaxation of an element's crystal in our DFT code (1 atoms): 9 s on 8 vCPUs (AMD EPYC).", "PBEsol relaxation of an element's crystal in our DFT code (1 atoms): 7 s on 8 vCPUs (AMD EPYC).", "RPBE relaxation of an element's crystal in our DFT code (1 atoms): 7 s on 8 vCPUs (AMD EPYC).", "searches for lower electronic states, and single points in r²SCAN, PBEsol and RPBE, in our DFT code, 3 runs (100 atoms): 1,428 to 1,754 s each on 16 vCPUs (AMD EPYC)."]}